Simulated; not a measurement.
{"material": "Sb(0001) on ThO₂(110) (fluorite structure)", "family": "metal films on oxides and halides", "design": {"metal": "Sb(0001)", "substrate": "ThO2(110)"}, "interface": "Sb(0001) on ThO₂(110) (fluorite structure)", "metal_structure": "α-arsenic", "model": "A clean film on a clean face, at 0 K. It is strained to a common cell with at least six of its atoms to a layer, and never to a smaller one or a multiple of that, even where the two lattices match, so it usually meets the face at many different sites. The work of adhesion is the work to part them, or twice the metal's surface energy if that is less. The contact angle follows from it by the Young–Dupré equation.", "method": "r²SCAN+rVV10 with PAW, in the DFT code. The learned potential PET-MAD searched for the face's reconstruction and the film's placing, and DFT relaxed the lowest that it found, with the ceramic's lower half held and the film's outer layers rigid. There is no dipole correction. Each material's crystal, the ceramic's surface energy and the metal's were calculated once beforehand, and aren't among this design's timed runs. The crystals are from the DFT code, and a surface energy whose method isn't given above is from the DFT code.", "check_against_measurements": {"summary": "The work of adhesion was compared with published wetting, mostly read at second hand (Harding 1970, Ogino 1973, Li 1992, Gladkikh 2015, and others). Nearly all is of liquid drops, whose works were divided by 0.78, the median ratio of the liquids' measured tensions to the calculated surface energies. On 46 pairs, changes were 0.73 J/m² off, against 0.84 for predicting none, but changes of substrate alone were no better than predicting none, and Fe, Co and Ni on silica came out about 1 J/m² too low. So the least change is supported only for a change of metal. A single contact angle, fitted to all pairs, does better, at 0.60. Pairs that reacted in the laboratory were left out, though some are allowed here, such as Ti on MgO. The angle was not scored, and the height and the barrier are unchecked. Three pairs that were found later, on Y₂O₃ and BaTiO₃, were missed by 0.4 to 0.6 J/m², and leave those figures nearly as they are. Only 16 of the listed crystals were compared, so the rest are unchecked, as are films of Sb, Bi and compounds.", "properties": {"work of adhesion": {"bar": "missed, with an error in a change of 0.73 J/m² where at most 0.45 was allowed, and 73% of signs right where 80% were needed", "least_change_taken_as_resolved": "0.8 J/m²"}}, "failed": {"a work of adhesion's change between two substrates": "an error in a change of 0.68 J/m², against a bar of 0.45 and 0.60 for predicting no change"}}, "work_of_adhesion_J_per_m2": 0.41, "work_to_part_J_per_m2": 0.41, "work_to_part_before_sides_relax_J_per_m2": 0.43, "work_to_part_by_PET_MAD_J_per_m2": 0.31, "given_back_as_sides_relax_J_per_m2": {"film": 0.02, "ceramic": 0.0}, "contact_angle_degrees": 69, "metal_surface_energy_J_per_m2": 0.3, "ceramic_surface_energy_mean_of_both_faces_J_per_m2": 1.63, "first_layer_above_highest_ceramic_atom_angstrom": 3.14, "first_layer_to_nearest_ceramic_atom": {"Sb–O": {"least_angstrom": 3.65, "mean_angstrom": 3.76, "film_atoms": 8, "film_atoms_near_the_least": 7, "near_means_within_angstrom": 0.35}, "Sb–Th": {"least_angstrom": 3.42, "mean_angstrom": 3.64, "film_atoms": 8, "film_atoms_near_the_least": 5, "near_means_within_angstrom": 0.35}}, "in_the_top_angstrom_of_a_cell_of_the_bare_face": "2 O and 1 Th", "area_angstrom2": 132.4, "film_principal_strains": [0.054, -0.0318], "angle_as_laid_between_film_shortest_in_plane_bond_and_face_shortest_repeat_degrees": 27.9, "k_mesh": [3, 2, 1], "electron_barrier_with_HSE06_edges_eV": 4.75, "ceramic_HSE06_gap_on_its_mesh_eV": 6.26, "barrier_range_over_the_middle_atoms_eV": 0.26, "barrier_definition": "The bulk's HSE06 conduction edge, lined up on the electrostatic potential at the slab's middle atoms, less the slab's r²SCAN+rVV10 Fermi level. The range is the span of those atoms' line-ups. That span is between single sites of a thin, relaxed slab, and isn't the mean's error. In 173 test designs the innermost atoms alone moved the mean by at most about 0.25 eV.", "crystals": ["Sb is indexed in R-3m, with a = 4.328 Å, c = 11.344 Å, as DFT relaxed it. It started from the Crystallography Open Database's entry 9009655, which PET-MAD relaxed first."], "structure_relaxed_by_PET_MAD": {"cell_angstrom": [[7.901, 0.0, 0.0], [0.0, 16.761, 0.0], [0.0, 0.0, 31.284]], "elements": ["O", "O", "O", "O", "O", "O", "Th", "Th", "Th", "Th", "Th", "Th", "O", "O", "O", "O", "O", "O", "O", "O", "O", "O", "O", "O", "Th", "Th", "Th", "Th", "Th", "Th", "O", "O", "O", "O", "O", "O", "O", "O", "O", "O", "O", "O", "Th", "Th", "Th", "Th", "Th", "Th", "O", "O", "O", "O", "O", "O", "O", "O", "O", "O", "O", "O", "Th", "Th", "Th", "Th", "Th", "Th", "O", "O", "O", "O", "O", "O", "O", "O", "O", "O", "O", "O", "Th", "Th", "Th", "Th", "Th", "Th", "O", "O", "O", "O", "O", "O", "Sb", "Sb", "Sb", "Sb", "Sb", "Sb", "Sb", "Sb", "Sb", "Sb", "Sb", "Sb", "Sb", "Sb", "Sb", "Sb", "Sb", "Sb", "Sb", "Sb", "Sb", "Sb", "Sb", "Sb", "Sb", "Sb", "Sb", "Sb", "Sb", "Sb", "Sb", "Sb", "Sb", "Sb", "Sb", "Sb", "Sb", "Sb", "Sb", "Sb", "Sb", "Sb", "Sb", "Sb", "Sb", "Sb", "Sb", "Sb"], "positions_angstrom": [[1.975, 4.272, 5.5], [1.975, 9.859, 5.5], [1.975, 15.446, 5.5], [5.926, 4.272, 5.5], [5.926, 9.859, 5.5], [5.926, 15.446, 5.5], [0.001, 0.001, 5.588], [0.001, 5.588, 5.588], [0.001, 11.174, 5.588], [3.951, 0.001, 5.588], [3.951, 5.588, 5.588], [3.951, 11.174, 5.588], [1.975, 1.316, 5.5], [1.975, 6.902, 5.5], [1.975, 12.489, 5.5], [5.926, 1.316, 5.5], [5.926, 6.902, 5.5], [5.926, 12.489, 5.5], [0.0, 1.381, 7.403], [0.0, 6.968, 7.403], [0.0, 12.555, 7.403], [3.951, 1.381, 7.403], [3.951, 6.968, 7.403], [3.951, 12.555, 7.403], [1.976, 2.794, 7.338], [1.976, 8.381, 7.338], [1.976, 13.968, 7.338], [5.926, 2.794, 7.338], [5.926, 8.381, 7.338], [5.926, 13.968, 7.338], [0.0, 4.206, 7.403], [0.0, 9.793, 7.403], [0.0, 15.38, 7.403], [3.951, 4.206, 7.403], [3.951, 9.793, 7.403], [3.951, 15.38, 7.403], [1.975, 4.19, 9.384], [1.975, 9.777, 9.384], [1.975, 15.364, 9.384], [5.926, 4.19, 9.384], [5.926, 9.777, 9.384], [5.926, 15.364, 9.384], [0.0, 0.0, 9.384], [0.0, 5.587, 9.384], [0.0, 11.174, 9.384], [3.95, 0.0, 9.384], [3.95, 5.587, 9.384], [3.95, 11.174, 9.384], [1.975, 1.397, 9.384], [1.975, 6.984, 9.384], [1.975, 12.571, 9.384], [5.926, 1.397, 9.384], [5.926, 6.984, 9.384], [5.926, 12.571, 9.384], [-0.001, 1.381, 11.362], [0.0, 6.962, 11.374], [-0.001, 12.561, 11.356], [3.952, 1.381, 11.365], [3.95, 6.976, 11.353], [3.951, 12.549, 11.369], [1.972, 2.794, 11.473], [1.979, 8.382, 11.472], [1.979, 13.967, 11.472], [5.934, 2.794, 11.476], [5.926, 8.382, 11.472], [5.925, 13.967, 11.472], [0.0, 4.208, 11.36], [0.001, 9.79, 11.354], [0.002, 15.388, 11.371], [3.953, 4.208, 11.363], [3.953, 9.8, 11.367], [3.951, 15.374, 11.352], [1.97, 4.275, 13.265], [1.974, 9.86, 13.262], [1.983, 15.443, 13.267], [5.932, 4.272, 13.272], [5.927, 9.859, 13.265], [5.919, 15.445, 13.262], [0.005, -0.009, 13.219], [0.005, 5.596, 13.219], [0.004, 11.175, 13.195], [3.955, 0.005, 13.204], [3.955, 5.584, 13.203], [3.956, 11.174, 13.222], [1.971, 1.314, 13.265], [1.984, 6.907, 13.267], [1.975, 12.49, 13.263], [5.932, 1.317, 13.271], [5.92, 6.904, 13.264], [5.928, 12.49, 13.264], [7.843, 11.17, 16.704], [11.801, 9.111, 16.548], [7.857, 15.393, 16.603], [11.803, 13.232, 16.551], [7.85, 19.552, 16.508], [11.802, 17.442, 16.667], [7.857, 23.709, 16.608], [11.8, 21.658, 16.664], [13.124, 11.17, 18.117], [9.253, 9.055, 18.062], [13.182, 15.332, 18.066], [9.252, 13.287, 18.06], [13.217, 19.551, 18.05], [9.197, 17.482, 18.09], [13.18, 23.771, 18.064], [9.196, 21.621, 18.091], [10.707, 11.172, 20.493], [6.757, 9.077, 20.493], [10.707, 15.362, 20.493], [6.757, 13.267, 20.493], [10.707, 19.552, 20.493], [6.757, 17.457, 20.493], [10.707, 23.742, 20.493], [6.757, 21.647, 20.493], [8.074, 11.172, 22.003], [12.024, 9.077, 22.003], [8.074, 15.362, 22.003], [12.024, 13.267, 22.003], [8.074, 19.552, 22.003], [12.024, 17.457, 22.003], [8.074, 23.742, 22.003], [12.024, 21.647, 22.003], [13.341, 11.172, 24.274], [9.39, 9.077, 24.274], [13.341, 15.362, 24.274], [9.39, 13.267, 24.274], [13.341, 19.552, 24.274], [9.39, 17.457, 24.274], [13.341, 23.742, 24.274], [9.39, 21.647, 24.274], [10.707, 11.172, 25.784], [6.757, 9.077, 25.784], [10.707, 15.362, 25.784], [6.757, 13.267, 25.784], [10.707, 19.552, 25.784], [6.757, 17.457, 25.784], [10.707, 23.742, 25.784], [6.757, 21.647, 25.784]]}, "structure_relaxed_by_DFT": {"cell_angstrom": [[7.901, 0.0, 0.0], [0.0, 16.761, 0.0], [0.0, 0.0, 31.284]], "elements": ["O", "O", "O", "O", "O", "O", "Th", "Th", "Th", "Th", "Th", "Th", "O", "O", "O", "O", "O", "O", "O", "O", "O", "O", "O", "O", "Th", "Th", "Th", "Th", "Th", "Th", "O", "O", "O", "O", "O", "O", "O", "O", "O", "O", "O", "O", "Th", "Th", "Th", "Th", "Th", "Th", "O", "O", "O", "O", "O", "O", "O", "O", "O", "O", "O", "O", "Th", "Th", "Th", "Th", "Th", "Th", "O", "O", "O", "O", "O", "O", "O", "O", "O", "O", "O", "O", "Th", "Th", "Th", "Th", "Th", "Th", "O", "O", "O", "O", "O", "O", "Sb", "Sb", "Sb", "Sb", "Sb", "Sb", "Sb", "Sb", "Sb", "Sb", "Sb", "Sb", "Sb", "Sb", "Sb", "Sb", "Sb", "Sb", "Sb", "Sb", "Sb", "Sb", "Sb", "Sb", "Sb", "Sb", "Sb", "Sb", "Sb", "Sb", "Sb", "Sb", "Sb", "Sb", "Sb", "Sb", "Sb", "Sb", "Sb", "Sb", "Sb", "Sb", "Sb", "Sb", "Sb", "Sb", "Sb", "Sb"], "positions_angstrom": [[1.975, 4.272, 5.5], [1.975, 9.859, 5.5], [1.975, 15.446, 5.5], [5.926, 4.272, 5.5], [5.926, 9.859, 5.5], [5.926, 15.446, 5.5], [0.001, 0.001, 5.588], [0.001, 5.588, 5.588], [0.001, 11.174, 5.588], [3.951, 0.001, 5.588], [3.951, 5.588, 5.588], [3.951, 11.174, 5.588], [1.975, 1.316, 5.5], [1.975, 6.902, 5.5], [1.975, 12.489, 5.5], [5.926, 1.316, 5.5], [5.926, 6.902, 5.5], [5.926, 12.489, 5.5], [0.0, 1.381, 7.403], [0.0, 6.968, 7.403], [0.0, 12.555, 7.403], [3.951, 1.381, 7.403], [3.951, 6.968, 7.403], [3.951, 12.555, 7.403], [1.976, 2.794, 7.338], [1.976, 8.381, 7.338], [1.976, 13.968, 7.338], [5.926, 2.794, 7.338], [5.926, 8.381, 7.338], [5.926, 13.968, 7.338], [0.0, 4.206, 7.403], [0.0, 9.793, 7.403], [0.0, 15.38, 7.403], [3.951, 4.206, 7.403], [3.951, 9.793, 7.403], [3.951, 15.38, 7.403], [1.975, 4.19, 9.384], [1.975, 9.777, 9.384], [1.975, 15.364, 9.384], [5.926, 4.19, 9.384], [5.926, 9.777, 9.384], [5.926, 15.364, 9.384], [0.0, 0.0, 9.384], [0.0, 5.587, 9.384], [0.0, 11.174, 9.384], [3.95, 0.0, 9.384], [3.95, 5.587, 9.384], [3.95, 11.174, 9.384], [1.975, 1.397, 9.384], [1.975, 6.984, 9.384], [1.975, 12.571, 9.384], [5.926, 1.397, 9.384], [5.926, 6.984, 9.384], [5.926, 12.571, 9.384], [-0.0, 1.387, 11.362], [0.005, 6.968, 11.371], [0.001, 12.567, 11.355], [3.955, 1.387, 11.364], [3.949, 6.98, 11.353], [3.954, 12.554, 11.371], [1.976, 2.793, 11.433], [1.979, 8.381, 11.435], [1.979, 13.966, 11.435], [5.931, 2.793, 11.436], [5.927, 8.379, 11.434], [5.927, 13.968, 11.434], [-0.0, 4.2, 11.361], [0.001, 9.781, 11.355], [0.005, 15.379, 11.371], [3.955, 4.2, 11.364], [3.954, 9.793, 11.371], [3.949, 15.368, 11.353], [1.969, 4.267, 13.279], [1.979, 9.854, 13.283], [1.989, 15.438, 13.292], [5.94, 4.265, 13.291], [5.929, 9.852, 13.287], [5.919, 15.442, 13.275], [0.004, 0.003, 13.19], [0.004, 5.584, 13.19], [0.004, 11.174, 13.175], [3.954, -0.003, 13.18], [3.954, 5.59, 13.18], [3.956, 11.174, 13.196], [1.969, 1.32, 13.279], [1.989, 6.91, 13.292], [1.979, 12.494, 13.283], [5.94, 1.322, 13.291], [5.919, 6.906, 13.275], [5.929, 12.495, 13.287], [7.79, 11.171, 16.593], [11.734, 9.041, 16.316], [7.789, 15.327, 16.44], [11.734, 13.302, 16.317], [7.785, 19.552, 16.274], [11.741, 17.476, 16.552], [7.789, 23.776, 16.441], [11.741, 21.627, 16.552], [13.002, 11.171, 17.874], [9.203, 9.051, 17.922], [13.095, 15.322, 17.917], [9.202, 13.292, 17.922], [13.178, 19.552, 17.924], [9.083, 17.487, 17.898], [13.094, 23.781, 17.917], [9.083, 21.616, 17.898], [10.665, 11.171, 20.215], [6.715, 9.076, 20.215], [10.665, 15.361, 20.215], [6.715, 13.266, 20.215], [10.665, 19.552, 20.215], [6.715, 17.456, 20.215], [10.665, 23.742, 20.215], [6.715, 21.647, 20.215], [8.032, 11.171, 21.725], [11.982, 9.076, 21.725], [8.032, 15.361, 21.725], [11.982, 13.266, 21.725], [8.032, 19.552, 21.725], [11.982, 17.456, 21.725], [8.032, 23.742, 21.725], [11.982, 21.647, 21.725], [13.299, 11.171, 23.996], [9.348, 9.076, 23.996], [13.299, 15.361, 23.996], [9.348, 13.266, 23.996], [13.299, 19.552, 23.996], [9.348, 17.456, 23.996], [13.299, 23.742, 23.996], [9.348, 21.647, 23.996], [10.665, 11.171, 25.506], [6.715, 9.076, 25.506], [10.665, 15.361, 25.506], [6.715, 13.266, 25.506], [10.665, 19.552, 25.506], [6.715, 17.456, 25.506], [10.665, 23.742, 25.506], [6.715, 21.647, 25.506]]}, "run_times": ["search of a film's placings with PET-MAD (138 atoms): 125 s on 16 vCPUs (AMD EPYC).", "r²SCAN+rVV10 relaxation of a slab, 5 runs (48 to 138 atoms): 93 to 1,021 s each on 16 vCPUs (AMD EPYC, Intel Xeon).", "r²SCAN+rVV10 relaxation of a joined cell (138 atoms): 441 s on 16 vCPUs (AMD EPYC).", "r²SCAN+rVV10 relaxation of a bare slab, 2 runs (90 atoms): 131 to 132 s each on 16 vCPUs (AMD EPYC, Intel Xeon).", "r²SCAN+rVV10 relaxation of a bare film in the DFT code, 2 runs (48 atoms): 79 to 137 s each on 16 vCPUs (AMD EPYC, Intel Xeon).", "r²SCAN+rVV10 single point of a crystal (3 atoms): 14 s on 16 vCPUs (Intel Xeon).", "HSE06 single point of a crystal (3 atoms): 13 s on 16 vCPUs (Intel Xeon).", "r²SCAN+rVV10 single point of a joined cell (138 atoms): 145 s on 16 vCPUs (Intel Xeon)."]}